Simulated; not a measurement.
{"material": "amorphous Si₆₀La₂₁B₁₉ oxide", "nominal_atomic_percent": {"B": 6.79, "La": 7.5, "O": 64.29, "Si": 21.43}, "how_its_cells_were_made": "The learned potential PET-MAD-S 1.6 cooled 6 melts of about 98 atoms (starting temperature 3900 to 4400 K) at 110 to 120 K/ps, with its pressure corrected to DFT's, to 45% of their starting temperature, and then to 300 K in a few ps. VASP, in r²SCAN+rVV10 without spin, then relaxed each glass's atoms and volume at 0 K. Springs kept the hot anions from pairing. So fast a quench leaves more disorder than a real glass has, and the composition may really crystallise or unmix.", "cell": "Number 5 of 6. One cell's values scatter about the glass's.", "atoms_in_the_cell": {"B": 6, "La": 8, "O": 63, "Si": 21}, "structure": {"method": "A learned potential's quench, last relaxed in r²SCAN+rVV10 by our DFT code.", "cubic_cell_side_angstrom": 11.193, "positions_angstrom": {"B": [[8.3, 5.42, 9.35], [4.28, 7.56, 7.39], [7.95, 8.07, 5.91], [4.05, 0.96, 2.37], [8.97, 4.05, 0.08], [9.16, 1.39, 3.6]], "La": [[1.09, 8.41, 6.14], [4.93, 4.71, 7.73], [0.53, 4.69, 9.63], [6.32, 3.88, 1.94], [2.79, 5.27, 1.58], [7.6, 9.79, 2.11], [10.74, 3.5, 4.81], [4.97, 8.71, 4.74]], "O": [[5.34, 7.06, 6.71], [2.4, 1.32, 7.44], [3.62, 11.09, 3.14], [5.28, 1.53, 2.7], [8.18, 6.56, 10.07], [10.01, 0.31, 9.61], [10.2, 9.08, 2.17], [8.87, 7.58, 6.79], [0.85, 7.23, 2.34], [8.52, 2.73, 0.55], [9.49, 0.0, 3.13], [7.92, 5.42, 8.01], [10.78, 9.43, 4.79], [11.01, 9.13, 9.12], [4.07, 7.0, 8.72], [7.89, 7.58, 1.51], [0.71, 4.78, 2.98], [5.29, 6.0, 1.34], [10.44, 3.96, 0.43], [3.39, 8.38, 6.78], [7.75, 1.57, 3.1], [3.32, 1.78, 9.92], [10.03, 2.37, 2.73], [0.86, 8.87, 0.35], [7.16, 9.15, 6.21], [2.53, 3.87, 8.46], [9.46, 1.68, 4.9], [6.49, 9.64, 8.76], [1.32, 11.03, 10.18], [3.75, 7.69, 0.26], [4.57, 0.19, 6.4], [4.6, 3.53, 0.41], [5.35, 2.5, 7.61], [8.96, 10.05, 7.79], [3.31, 1.37, 1.33], [6.36, 10.63, 3.99], [0.96, 10.72, 2.95], [2.11, 11.08, 5.32], [4.04, 4.63, 5.81], [8.97, 5.3, 5.6], [6.23, 1.88, 5.18], [2.37, 8.74, 9.41], [2.03, 3.51, 0.27], [2.64, 8.9, 4.15], [6.67, 10.61, 0.21], [7.29, 5.09, 3.6], [10.56, 5.71, 7.78], [7.73, 7.5, 4.68], [3.59, 4.07, 3.31], [10.22, 6.98, 0.43], [0.75, 2.17, 9.26], [6.12, 8.13, 10.88], [11.0, 1.38, 0.51], [8.85, 4.27, 9.85], [9.74, 6.26, 3.35], [8.32, 5.06, 0.88], [7.03, 0.46, 7.17], [2.03, 6.24, 10.32], [5.39, 8.48, 2.33], [0.62, 6.59, 4.97], [3.56, 2.08, 5.05], [8.57, 9.31, 10.29], [1.63, 3.62, 5.32]], "Si": [[9.61, 9.98, 9.24], [3.17, 3.68, 4.83], [0.2, 6.21, 3.47], [5.26, 7.57, 0.99], [2.3, 10.43, 3.8], [8.38, 6.03, 4.2], [2.37, 2.3, 8.72], [5.78, 1.33, 6.64], [8.6, 6.63, 0.49], [11.09, 8.03, 1.31], [7.38, 10.15, 7.5], [10.05, 2.52, 1.15], [6.88, 9.45, 10.33], [1.11, 9.44, 10.08], [3.1, 7.4, 9.99], [9.16, 5.99, 7.07], [3.35, 2.55, 0.18], [3.13, 0.92, 6.06], [0.17, 0.96, 10.2], [10.69, 10.14, 3.37], [6.41, 1.04, 3.83]]}}, "density": {"method": "The volume that VASP's r²SCAN+rVV10 gave after the learned potential's quench.", "known_error": "It was 4% from the measured density (root mean square) in 45 oxide glasses and dense films.", "g_per_cm3": 3.28}, "thermal_conductivity": {"method": "Calculated by the harmonic theory of Allen and Feldman, in r²SCAN+rVV10 without spin, by our plane-wave PAW DFT code. That relaxed the cell's atoms again at its volume, to 0.003 eV/Å, and found its force constants by perturbation theory, at 500 eV and Γ. They were interpolated to 4×4×4 wavevectors, with the long-ranged forces of the Born charges. A mode's diffusivity sums its couplings to the others by the heat flux, and we gave that sum's delta function a Gaussian's standard deviation of 1.5 meV, which is four spacings of the lower half of the modes. The modes have Bose–Einstein statistics, and the structure is frozen at every temperature. Anharmonicity, the long free paths of sound waves, any electrons' heat and a film's interfaces are left out.", "known_error": "It usually reads low, and it failed its check on films. For about 55 bulk oxide glasses at room temperature, it gave a median 0.8 of the measured value, and 0.65 to 1.1 for eight in ten. About a quarter of those were measured as diffusivities, which we multiplied by our own heat capacities. For 19 oxide and nitride films the median was 0.8 too, but that range was 0.5 to 1.6, and it predicted the changes between one laboratory's films no better than assuming none. In–Zn and In–Ga–Zn oxides read 0.45 to 0.75, and no oxide of Hf or Zr could be checked. Other temperatures are nearly unchecked, and the cold values can be much lower still, as Si₃N₄'s was at 100 K.", "at_300_k_w_per_m_k": 0.617, "along_x_y_and_z_at_300_k_w_per_m_k": [0.614, 0.58, 0.658], "by_temperature_w_per_m_k": {"100 K": 0.331, "150 K": 0.439, "200 K": 0.516, "250 K": 0.573, "300 K": 0.617, "400 K": 0.681, "500 K": 0.722, "600 K": 0.749}}, "dielectric_response": {"method": "Perturbation theory in r²SCAN+rVV10 by our DFT code, on a shifted 2×2×2 mesh, with the ions' part from the harmonic modes at Γ. One soft mode can dominate that part in a cell.", "known_error": "These weren't themselves checked against measurements. In 356 oxide cells both constants were a median 2% above those of a method in VASP, whose static constant erred by about 25% against measured oxides. That one was 1.6 to 1.8 times too high for five of nine films with much La or Zr, and only 0.4 to 0.6 of the four highest measured constants, those of Nb₂O₅, SrTa₂O₆, LaLuO₃ and a bismuth borate.", "electronic_dielectric_constant": 2.63, "static_dielectric_constant": 8.09, "mean_born_charges_e": {"B": 2.26, "La": 3.81, "O": -1.77, "Si": 3.23}}, "run_times": ["r²SCAN+rVV10 relaxation, perturbation theory with a field and Allen–Feldman sums in our DFT code (98 atoms): 345 s on 16 vCPUs (AMD EPYC)."]}